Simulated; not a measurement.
{"formula": "Rh4Zn2GaSn", "space_group": "P4/mmm", "property": "optical response and colour of a metal", "method": {"name": "r²SCAN", "program": "dft", "known_error": "In our tests on 21 metals, its reflectance near 633 nm missed the measured one by 4 percentage points in the median, but by 19 to 28 in copper, TiN and AuAl₂, and in an earlier test by 38 in VN."}, "notes": ["The spectrum is that of independent particles, without local fields or spin–orbit coupling. The free electrons' damping isn't calculated, but taken as 0.1 eV. The transitions between bands are smeared by 0.1 eV, and their lifetimes, which would smooth peaks and dips, are left out.", "A reflectance is a flat surface's at normal incidence, and the colour is that of its mirror reflection in daylight. They and ε are means over polarisations. The film is free-standing and has that mean ε, and the sunlight is AM1.5G. The sphere is far smaller than the wavelength, and a value for a range is a mean over photon energy.", "The lowest plasmon is taken as the first energy at which ε₁ rises through zero with an ε₂ under 2, or under 5 if that zero is sharp. The strongest peak of energy loss can lie far higher. Over 8 eV ε₁ often grazes zero, so the plasmon can be many eV wide, and another zero could have counted. Its energy hasn't been tested against measurement."], "structure": {"cell": {"a": 4.306, "c": 6.093}, "sites": [["Rh", "4i", 0, 0.5, 0.258], ["Zn", "1a", 0, 0, 0], ["Zn", "1d", 0.5, 0.5, 0.5], ["Ga", "1b", 0, 0, 0.5], ["Sn", "1c", 0.5, 0.5, 0]], "relaxed_in": "r²SCAN", "starting_structure": "a calculated one from the Open Quantum Materials Database"}, "values": {"unscreened_plasma_energy_of_free_electrons_eV": 4.79, "least_unscreened_plasma_energy_over_polarisations_eV": 4.71, "polarisation_of_plasmon_and_onset": "none, as they are those of the mean ε", "lowest_plasmon_eV": 18.32, "interband_onset_eV": null, "reflectance_percent": {"450 nm": 47, "550 nm": 52, "633 nm": 50, "650 nm": 50}, "permittivity_at_633_nm": {"ε1": 4.1, "ε2": 19}, "interband_ε2": {"0.5 eV": 13, "0.75 eV": 15, "1 eV": 20, "1.25 eV": 22, "1.5 eV": 20, "2 eV": 19, "3 eV": 12, "5 eV": 4.1}, "colour_CIELAB": {"L*": 77, "a*": -2, "b*": 4, "C*": 4}, "sunlight_absorbed_by_an_opaque_piece_percent": 47, "daylight_through_a_10_nm_film_percent": 24, "width_of_hyperbolic_range_eV": 0.0, "absorption_of_a_small_sphere_in_water_um2_per_um3": {"400 to 700 nm": 16, "700 to 1350 nm": 6.1}, "mean_interband_ε2_from_800_to_2500_nm": 19}, "ground_state": {"method": "r²SCAN", "program": "dft", "energy_above_hull_meV_per_atom": 0, "magnetic_order": "none"}, "notes_on_the_results": {"notes": ["The free electrons' plasma energy is 4.79 eV (4.8 across c and 4.7 along c). The mean ε₁ first rises through zero at 0.93 eV, but with an ε₂ of 21 that is too damped to count as a plasmon. The lowest zero that is sharp, or has little loss, is the plasmon at 18.32 eV.", "Up to 8 eV, the mean ε₂ of the transitions between bands has local peaks of 22 at 1.2 eV, 9.1 at 5.7 eV and 9.9 at 7.5 eV. It is already over 1 at 0.3 eV, the lowest energy that is looked at, so no onset is given. A clear window, in which it stays under 1 just above the plasmon, is looked for only where the plasmon lies under 5 eV.", "Between 0.5 and 5 eV, a small sphere of it in water absorbs with its most prominent peak at 4.26 eV, where its cross-section for each volume is 59 μm² per μm³ and ε is −0.21 + 5.7i. The sphere's plasmon needs ε₁ near −3.5 and a small ε₂.", "From 2.89 eV to 3.29 eV, ε₁ is negative for one polarisation and positive for another, and that is the widest of several such stretches. But to count as hyperbolic it has to be larger in size than ε₂ in both, and no such range is 0.05 eV wide. Within that stretch it comes nearest at 3.09 eV, where ε is −0.25 + 12i across c and 0.22 + 12i along c."]}, "run_times": {"this_property": ["r²SCAN single point with independent-particle optics (8 atoms, 490 k-points, 245-point k-mesh for the optics, 118 bands, k·p interpolation between the k-points): 76 s on 4 vCPUs (AMD EPYC)."]}}